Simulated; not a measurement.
{"formula": "Cu2ZrTeSeS", "space_group": "C2/m", "property": "elastic stiffness", "method": {"name": "r²SCAN, from the stresses under strains of about 1% with the atoms relaxed, at 0 K", "program": "dft", "known_error": "In our tests of r²SCAN on semiconductors and insulators without moments, the bulk modulus was typically 6% from the measured one (167 crystals), and the shear modulus 4%, mostly too high (57). The strained cells have tetrahedra with Blöchl's correction."}, "notes": ["The constants are the independent ones, in Voigt's notation, with x along a and y in the plane of a and b.", "The first three moduli are a polycrystal's, as Hill's means of Reuss's and Voigt's bounds, and they give the sound speeds and the Debye temperature. The hydrostatic bulk modulus is a single crystal's, in the limit of zero pressure. The minimum conductivity is Cahill's estimate of what vibrations alone would carry in the same solid fully disordered, at high temperature, and isn't the crystal's.", "An elastically stable crystal can still have unstable vibrations.", "The values leave out spin–orbit coupling.", "The remaining notes are on the crystal's structure and ground state.", "r²SCAN puts Cu's and Ag's filled d levels too high, so such a compound's gap is typically 0.6 to 1.1 eV too narrow, and can close."], "values": {"bulk_modulus_GPa": 43.8, "shear_modulus_GPa": 20.6, "young_modulus_GPa": 53.5, "poisson_ratio": 0.3, "elastically_stable": true, "elastic_constants_GPa": {"C11": 88.9, "C12": 33.9, "C13": 30.4, "C22": 107, "C23": 29.9, "C33": 54.7, "C44": 17.5, "C55": 20.9, "C66": 18.5, "C15": 16.5, "C25": 7.8, "C35": 9.6, "C46": 1.6}, "density_g_per_cm3": 5.52, "hydrostatic_bulk_modulus_GPa": 38.8, "bulk_modulus_bounds_GPa": [38.8, 48.8], "shear_modulus_bounds_GPa": [19.4, 21.8], "universal_anisotropy_index": 0.87, "bulk_over_shear_modulus": 2.12, "young_moduli_along_x_y_z_GPa": [62.8, 86.5, 40.0], "linear_compressibilities_along_x_y_z_per_TPa": [7.38, 3.99, 14.5], "longitudinal_sound_speed_km_per_s": 3.59, "transverse_sound_speed_km_per_s": 1.93, "mean_sound_speed_km_per_s": 2.16, "debye_temperature_K": 226, "minimum_lattice_thermal_conductivity_W_per_m_K": 0.51}, "structure": {"cell": {"a": 19.474, "b": 3.951, "c": 7.251, "beta": 99.82}, "sites": [["Cu", "4i", 0.0435, 0, 0.1631], ["Cu", "4i", 0.289, 0, 0.5767], ["Zr", "4i", 0.3622, 0, 0.9545], ["Te", "4i", 0.2511, 0, 0.2196], ["Se", "4i", 0.4162, 0, 0.6553], ["S", "4i", 0.0787, 0, 0.869]], "relaxed_in": "r²SCAN", "starting_structure": "a calculated one from the Open Quantum Materials Database"}, "ground_state": {"method": "r²SCAN", "program": "dft", "energy_above_hull_meV_per_atom": 33, "magnetic_order": "none"}, "run_times": {"this_property": ["r²SCAN relaxation in a fixed cell for the elastic constants, 9 runs (12 atoms, 1,800 k-points): from 71 s (5 steps) to 2.5 min (7 steps) on 16 vCPUs, summing to 15 min.", "r²SCAN single point for the elastic constants (12 atoms, 1,800 k-points): 62 s on 16 vCPUs (AMD EPYC).", "Together these used 4.3 vCPU-hours."]}}